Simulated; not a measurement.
{"formula": "Pd2Pt4Au", "space_group": "C2/m", "property": "plasma frequency and Fermi velocity", "method": {"name": "r²SCAN", "program": "The DFT code and BoltzTraP2 26.3.1", "known_error": "In our tests on 28 metals, its plasma frequencies missed the measured ones by 13% in the median and were mostly too high, most of all in the magnets Fe and FeSn, at 1.7 and 2.6 times the measured."}, "notes": ["The sums over the Fermi surface are at 300 K, without spin–orbit coupling. The plasma frequency is Drude's, unscreened. All electrons are taken to have one mean free path λ, which isn't calculated. Correlations that make electrons heavier are left out."], "caution": "Some of these results are doubtful; see the notes after them.", "values": {"plasma_frequency_eV": 4.8, "rms_fermi_velocity_1e5_m_per_s": 2.99, "resistivity_times_mean_free_path_1e-16_ohm_m2": 8.11, "lowest_plasma_frequency_eV": 4.2, "highest_plasma_frequency_eV": 5.21, "resistivity_times_mean_free_path_along_best_axis_1e-16_ohm_m2": 7.22, "resistivity_times_mean_free_path_along_worst_axis_1e-16_ohm_m2": 10.4}, "structure": {"cell": {"a": 8.802, "b": 3.949, "c": 6.289, "beta": 98.33}, "sites": [["Pd", "4i", 0.2858, 0, 0.8568], ["Pt", "4i", 0.1445, 0, 0.4322], ["Pt", "4i", 0.4292, 0, 0.2901], ["Au", "2a", 0, 0, 0]], "relaxed_in": "r²SCAN", "starting_structure": "a calculated one from the Alexandria database"}, "ground_state": {"method": "r²SCAN", "program": "dft", "energy_above_hull_meV_per_atom": 40, "magnetic_order": "none"}, "notes_on_the_results": {"notes": ["The plasma frequency is 5.21 eV at 20° from c, 4.92 along b and 4.20 at 10° from [101], with a root mean square of 4.80. On their own k-mesh, these sums have 1.52 states per eV and atom at the Fermi level.", "The resistivity times λ is 7.22 × 10⁻¹⁶ Ω m² at 19° from [10−1], 7.39 along b and 10.4 along [101], with a harmonic mean of 8.11.", "These figures aren't quite converged: between the two densest k-meshes that were used, the lowest, the middle and the highest plasma frequency differ by 0.12, 0.17 and 0.22 eV, and their root mean square by 4%.", "A check of the slopes at some points suggests that the interpolation makes the plasma frequency about 4% too low."]}, "run_times": {"this_property": ["r²SCAN single point with band energies, 21 runs (7 atoms, 400 k-points): from 10 s (bands at 216 k-points) to 22 s (bands at 1,241 k-points) on 16 vCPUs (AMD EPYC), summing to 5.6 min.", "BoltzTraP2, band interpolation and Boltzmann transport, 3 runs (7 atoms): from 11 s (9 bands, 523 irreducible k-points) to 17 s (9 bands, 1,403 irreducible k-points) on 4 vCPUs, summing to 41 s.", "BoltzTraP2, band interpolation and Boltzmann transport, 2 runs (7 atoms, 9 bands): 49 s (4,095 irreducible k-points) and 5.6 min (11,165 irreducible k-points) on 32 vCPUs (AMD EPYC).", "Together these used 5.0 vCPU-hours."]}}